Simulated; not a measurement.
{"formula": "LiPdIO6", "space_group": "P-31c", "property": "effective masses", "method": {"name": "r²SCAN without spin–orbit coupling or phonons, as the bare bands' conductivity masses, averaged over each edge's carriers at 300 K", "program": "The DFT code and BoltzTraP2 26.3.1"}, "notes": ["A carrier's mass is the harmonic mean over directions.", "The distance to the next band is the least at one k-point, among the states within 0.1 eV of the edge.", "Coordinates of k are in the reciprocal axes of the conventional cell.", "The remaining notes are on the crystal's structure and ground state.", "In our tests on compounds of Rh, Ir, Pd, Pt or Au with oxygen or a halogen, the gap in r²SCAN was typically 30 to 50% narrower than HSE06's, which may itself be too wide."], "caution": "Some of these results are doubtful; see the notes after them.", "values": {"electron_mass_mₑ": 4.0, "electron_masses_by_direction_mₑ": {"in the ab plane": 3.3, "along c": 6.2}, "electron_density_of_states_mass_mₑ": 9.8, "effective_density_of_conduction_states_at_300_K_per_cm3": 7.7e+20, "conduction_bottom_at": "near k = (0.25, 0.25, 0.33)", "distance_to_the_next_conduction_band_eV": 0.0, "hole_mass_mₑ": 3.6, "hole_masses_by_direction_mₑ": {"in the ab plane": 4.9, "along c": 2.4}, "hole_density_of_states_mass_mₑ": 10, "effective_density_of_valence_states_at_300_K_per_cm3": 8.3e+20, "valence_top_at": "near k = (0.54, −0.25, 0.4)", "distance_to_the_next_valence_band_eV": 0.0}, "structure": {"cell": {"a": 5.088, "c": 9.332}, "sites": [["Li", "2b", 0, 0, 0], ["Pd", "2c", "1/3", "2/3", 0.25], ["I", "2d", "2/3", "1/3", 0.25], ["O", "12i", 0.0146, 0.3667, 0.6368]], "relaxed_in": "r²SCAN", "starting_structure": "a calculated one from the Alexandria database"}, "ground_state": {"method": "r²SCAN", "program": "dft", "energy_above_hull_meV_per_atom": 13, "magnetic_order": "none"}, "notes_on_the_results": {"on_the_method": {"known_error": "We have no test on bands as narrow as its electrons' and holes', whose masses depend strongly on the functional, and whose real carriers often hop as small polarons."}}, "run_times": {"this_property": ["r²SCAN single point with band energies, 2 runs (18 atoms, 48 k-points): 6 s (bands at 2 k-points) and 19 s (bands at 40 k-points) on 4 vCPUs (Intel Xeon).", "r²SCAN single point with band energies, 4 runs (18 atoms, 48 k-points): from 9 s (bands at 174 k-points) to 33 s (bands at 320 k-points) on 16 vCPUs (Intel Xeon), summing to 83 s.", "BoltzTraP2, band interpolation and Boltzmann transport (18 atoms, 8 bands, 388 irreducible k-points): 7 s on 4 vCPUs (AMD EPYC).", "Together these used 24 vCPU-minutes."]}}